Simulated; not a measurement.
{"formula": "U5Re3C8", "space_group": "P4/mbm", "property": "plasma frequency and Fermi velocity", "method": {"name": "r²SCAN", "program": "The DFT code and BoltzTraP2 26.3.1", "known_error": "In our tests on 28 metals, its plasma frequencies missed the measured ones by 13% in the median and were mostly too high, most of all in the magnets Fe and FeSn, at 1.7 and 2.6 times the measured."}, "notes": ["BoltzTraP2 interpolated the bands from 1566 irreducible k-points. The sums over the Fermi surface are at 300 K, without spin–orbit coupling, averaged over magnetic domains. The plasma frequency is Drude's, unscreened. All electrons are taken to have one mean free path λ, which isn't calculated. Correlations that make electrons heavier are left out.", "In reality an actinide's 5f bands are much changed by spin–orbit coupling and by correlation, which are left out, so these figures are only a rough guide wherever those bands reach the Fermi level.", "These are the figures of the magnetic order that is given, and can change much with that order.", "The remaining notes are on the crystal's structure and ground state.", "A partly filled 5f shell has several states in r²SCAN, and a calculation can end in one that is up to 0.1 eV per atom above the lowest, with another gap and another ranking of the magnetic orders. In our tests, r²SCAN's volumes for metals with moments on uranium ran from 4% too small to 7% too large. In our tests against measurement, r²SCAN bound uranium's carbides too weakly, by 0.05 to 0.3 eV per atom, and most where they have least carbon.", "DFT can miss strong correlation in the 5f bands of uranium, so the real states at the Fermi level may be quite different.", "r²SCAN can give a metal moments that are too large, or that the real one lacks, and can choose the wrong order."], "caution": "The crystal's structure or ground state is in some doubt; see the notes after the results.", "values": {"plasma_frequency_eV": 1.64, "rms_fermi_velocity_1e5_m_per_s": 1.54, "resistivity_times_mean_free_path_1e-16_ohm_m2": 30.3, "lowest_plasma_frequency_eV": 1.48, "highest_plasma_frequency_eV": 1.92, "resistivity_times_mean_free_path_along_best_axis_1e-16_ohm_m2": 21.8, "resistivity_times_mean_free_path_along_worst_axis_1e-16_ohm_m2": 37.6, "spin_polarisation_of_current_percent": 23}, "structure": {"cell": {"a": 11.403, "c": 3.285}, "sites": [["U", "2c", 0, 0.5, 0.5], ["U", "8i", 0.0423, 0.2275, 0], ["Re", "2b", 0, 0, 0.5], ["Re", "4h", 0.2057, 0.7057, 0.5], ["C", "4g", 0.1197, 0.6197, 0], ["C", "4h", 0.3491, 0.8491, 0.5], ["C", "8j", 0.0993, 0.8488, 0.5]], "relaxed_in": "r²SCAN", "starting_structure": "a measured one from the Crystallography Open Database"}, "ground_state": {"method": "r²SCAN", "program": "dft", "energy_above_hull_meV_per_atom": 0, "magnetic_order": "ferrimagnetic", "kind_of_order_is_decided_in_this_method": false}, "notes_on_the_results": {"notes": ["The plasma frequency is 1.48 eV in the ab plane and 1.92 along c, with a root mean square of 1.64.", "The resistivity times λ is 37.6 × 10⁻¹⁶ Ω m² in the ab plane and 21.8 along c, with a harmonic mean of 30.3.", "The mean plasma frequency is 1.28 eV for the majority spin and 1.01 eV for the minority spin, which add in squares. In these sums the two spins have 0.34 and 0.24 states per eV and atom, with root-mean-square velocities of 1.56 and 1.49 × 10⁵ m/s. With one relaxation time, the current's spin polarisation is 23%, in favour of the majority spin.", "The remaining notes are on the crystal's structure and ground state.", "The ground state's moments on uranium are the spins alone, without the orbital moments that spin–orbit coupling brings. The real moments on uranium, and their order, may be quite different, and in many such metals they vanish.", "The magnetic order is undecided, since the lowest states are too close to rank with confidence.", "In its magnetic order, a distortion strains the crystal by up to 0.3% and shifts atoms by up to 0.03 Å, which is averaged out in the structure that is given.", "Spin–orbit coupling takes the ground state's density of states at the Fermi level from 0.60 to 0.81 per eV per atom. So large a change may come from a sharp peak, and is then unreliable."]}, "run_times": {"this_property": ["r²SCAN single point with band energies, 18 runs (32 atoms, 256 k-points, spin-polarised): from 2.0 min (bands at 40 k-points) to 4.2 min (bands at 160 k-points) on 16 vCPUs (AMD EPYC), summing to 61 min.", "BoltzTraP2, band interpolation and Boltzmann transport, 5 runs (32 atoms, 36 bands): from 6 s (40 irreducible k-points) to 29 s (1,566 irreducible k-points) on 4 vCPUs (AMD EPYC), summing to 61 s.", "Together these used 16 vCPU-hours."]}}